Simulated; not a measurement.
{"formula": "Ba2FePtO6", "space_group": "Fm-3m", "property": "band gap", "method": {"name": "HSE06, without phonons or spin–orbit coupling", "program": "dft", "known_error": "In our tests HSE06 and r²SCAN disagreed on which magnets are half-metals, as on Co₂MnSi and Co₂FeSi, and we have no test of one spin's gap against measurement."}, "notes": ["HSE06 exaggerates a metal's splitting of the spins, and can make a half-metal of one that really has no such gap, or no moments.", "The calculation keeps the crystal's symmetry, so it could miss a gap that needs orbitals or charges to order, or atoms to pair.", "Spin–orbit coupling, which is left out, can open a gap in a partly filled 4d or 5d shell.", "The remaining notes are on the crystal's structure and ground state.", "The magnetic orders were compared without spin–orbit coupling, which is strong on Pt, and can change which is lowest.", "r²SCAN+U can choose the wrong magnetic order, or give one to a crystal that really has none."], "caution": "The crystal's structure or ground state is in some doubt; see the notes after the results.", "values": {"band_gap_eV": 0.0, "gap_of_one_spin_eV": 3.14, "sizes_of_the_largest_moments_within_atomic_spheres_μB": {"Fe": 3.99, "Pt": 0.42, "O": 0.2}}, "structure": {"cell": {"a": 8.051}, "sites": [["Ba", "8c", 0.25, 0.25, 0.25], ["Fe", "4a", 0, 0, 0], ["Pt", "4b", 0.5, 0.5, 0.5], ["O", "24e", 0.2515, 0, 0]], "relaxed_in": "r²SCAN+U (U = 2.5 eV on Fe)", "starting_structure": "a calculated one from the Alexandria database"}, "ground_state": {"method": "r²SCAN+U", "program": "dft", "energy_above_hull_meV_per_atom": 18, "band_gap_eV": 0.0, "band_gap_with_spin_orbit_eV": 0.0, "magnetic_order": "ferromagnetic"}, "notes_on_the_results": {"notes": ["It is a half-metal in HSE06: the majority spin has a gap of 3.14 eV, with the Fermi level about 0.7 eV above the gap's lower edge.", "In r²SCAN+U it is a half-metal too.", "The remaining notes are on the crystal's structure and ground state.", "Another structure of this formula, one from Alexandria in space group R-3m, lies 8 meV per atom below the crystal.", "The Pt ions lie on a symmetry axis and, by a rough count from the net moment, may have their d level partly filled. Uniform strains that split it led to no clearly lower state, but no run started from a Jahn–Teller distortion that alternates from ion to ion. So r²SCAN+U could have missed a gap that needs such a distortion, or an order of the orbitals or charges.", "The crystal comes out as a metal with its U, which suits insulators: a U favours moments, and an order of charges or orbitals that would open a gap can be missed."]}, "run_times": {"this_property": ["HSE06 single point with band energies, 2 runs (10 atoms, 5×5×5 k-mesh, bands at 6 k-points, spin-polarised): 33 to 34 s each on 16 vCPUs (AMD EPYC).", "PBEsol+U single point, 6 runs (10 atoms, 3×3×3 k-mesh, spin-polarised): 4 to 7 s each on 4 vCPUs (AMD EPYC), summing to 36 s.", "PBEsol+U search for the lowest filling of the orbitals (10 atoms, 3×3×3 k-mesh, spin-polarised, light settings): 4 s on 4 vCPUs (AMD EPYC).", "Together these used 21 vCPU-minutes."]}}